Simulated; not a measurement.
{"series": "Capture at the (+2/+1) level of Au on a cation's site, in several hosts", "what_changes": "the host", "about": "These values are gathered from the members' own records, and the series may have further members that aren't given here. A pair of members is compared in the methods that have both. The methods disagree on it if two put it in opposite orders, each by more than any stated margin, and it's otherwise too close to tell if one is within that margin. Signs are counted likewise. A percentage is null where the mean size is within the margin. Agreement between methods doesn't show that they're right.", "quantities": [{"quantity": "the level above the valence band, in eV", "methods_and_checks": ["DFT, in supercells of 120 to 224 sites, with the screened hybrid HSE06, r²SCAN with 1/ε∞ of exact exchange (DD-r²SCAN), the middle-range hybrid HISS and plain r²SCAN. Each has its own band edges and its own curves, along the line between the two charges' minima. A small v is a vacancy. HSE06's levels passed their lab check, missing 55 measured ones, mostly in Si, Ge and GaN, by 0.13 eV on average (10% of the gap), while HISS's and r²SCAN's failed it. HSE06's differences within a host missed by 0.14 eV, nearly their own mean size, its only three in oxides were about 0.4 eV too shallow, and no gate oxide or silicon nitride was checked."], "members": [{"member": "Au_Zn in wurtzite ZnO", "note": "It's outside the gap in r²SCAN.", "HSE06": 0.09, "DD-r²SCAN": 0.49, "HISS": 0.43, "r²SCAN": -0.41}, {"member": "Au_In in bixbyite In₂O₃", "note": "It lies on site 1 of In's 2 kinds (6 O at a mean 2.18 Å in the crystal). +1 is never the stable charge. Its own record has further notes.", "HSE06": 1.44, "DD-r²SCAN": 1.79, "HISS": 1.81, "r²SCAN": 0.83}, {"member": "Au_Ga in β-Ga₂O₃", "note": "It lies on site 2 of Ga's 2 kinds (6 O at a mean 2.00 Å in the crystal).", "HSE06": 1.39, "DD-r²SCAN": 1.9, "HISS": 1.86, "r²SCAN": 0.67}, {"member": "Au_Al in wurtzite AlN", "note": "Its own record has further notes. It's outside the gap in r²SCAN.", "HSE06": 0.04, "DD-r²SCAN": 0.35, "r²SCAN": -0.3}, {"member": "Au_Hf in monoclinic HfO₂", "note": "Its own record has further notes.", "HSE06": 0.26, "DD-r²SCAN": 0.74, "HISS": 0.75}, {"member": "Au_Mg in rock-salt MgO", "note": "Its own record has further notes.", "HSE06": 1.37, "DD-r²SCAN": 2.17, "HISS": 1.84}, {"member": "Au_Al in α-Al₂O₃", "HSE06": 1.84, "DD-r²SCAN": 2.64, "HISS": 2.3}]}, {"quantity": "the mean of the two charges' relaxation energies, in eV", "methods_and_checks": ["DFT, in supercells of 120 to 224 sites, with the screened hybrid HSE06, r²SCAN with 1/ε∞ of exact exchange (DD-r²SCAN), the middle-range hybrid HISS and plain r²SCAN. Each has its own band edges and its own curves, along the line between the two charges' minima. A small v is a vacancy. These missed their lab check: 20 in HSE06, mostly in GaN, were too large by 0.17 eV on average (53% of their mean), as an offset and not a factor, though changes within a host were good to 28%."], "members": [{"member": "Au_Zn in wurtzite ZnO", "note": "r²SCAN's rests on an extended curve.", "HSE06": 0.62, "HISS": 0.78, "r²SCAN": 0.28}, {"member": "Au_In in bixbyite In₂O₃", "note": "It lies on site 1 of In's 2 kinds (6 O at a mean 2.18 Å in the crystal). +1 is never the stable charge. Its own record has further notes. r²SCAN's rests on an extended curve.", "HSE06": 1.29, "DD-r²SCAN": 1.36, "HISS": 1.47, "r²SCAN": 1.08}, {"member": "Au_Ga in β-Ga₂O₃", "note": "It lies on site 2 of Ga's 2 kinds (6 O at a mean 2.00 Å in the crystal).", "HSE06": 1.29, "DD-r²SCAN": 1.38, "HISS": 1.45, "r²SCAN": 1.09}, {"member": "Au_Al in wurtzite AlN", "note": "Its own record has further notes. r²SCAN's rests on an extended curve.", "HSE06": 0.71, "DD-r²SCAN": 0.72, "r²SCAN": 0.5}, {"member": "Au_Hf in monoclinic HfO₂", "note": "Its own record has further notes. HSE06's and DD-r²SCAN's rest on an extended curve.", "HSE06": 1.07, "HISS": 1.29}, {"member": "Au_Mg in rock-salt MgO", "note": "Its own record has further notes.", "DD-r²SCAN": 1.65, "HISS": 1.66, "r²SCAN": 1.31}, {"member": "Au_Al in α-Al₂O₃", "HSE06": 1.38, "DD-r²SCAN": 1.5, "HISS": 1.53, "r²SCAN": 1.2}]}, {"quantity": "the classical barrier to capturing an electron, in eV, where the level is in the gap and the curves give one under 2.5", "methods_and_checks": ["DFT, in supercells of 120 to 224 sites, with the screened hybrid HSE06, r²SCAN with 1/ε∞ of exact exchange (DD-r²SCAN), the middle-range hybrid HISS and plain r²SCAN. Each has its own band edges and its own curves, along the line between the two charges' minima. A small v is a vacancy. These missed their lab check: half of 16 in HSE06 were 0.12 to 2.3 eV where the measured activation energy is under 0.09, so a high one doesn't show that the real capture is slow."], "members": [{"member": "Au_Zn in wurtzite ZnO"}, {"member": "Au_In in bixbyite In₂O₃", "note": "It lies on site 1 of In's 2 kinds (6 O at a mean 2.18 Å in the crystal). +1 is never the stable charge. Its own record has further notes. HSE06's, DD-r²SCAN's, HISS's and r²SCAN's rest on an extended curve.", "HSE06": 0.0, "DD-r²SCAN": 0.03, "HISS": 0.02, "r²SCAN": 0.02}, {"member": "Au_Ga in β-Ga₂O₃", "note": "It lies on site 2 of Ga's 2 kinds (6 O at a mean 2.00 Å in the crystal). HSE06's, DD-r²SCAN's, HISS's and r²SCAN's rest on an extended curve."}, {"member": "Au_Al in wurtzite AlN", "note": "Its own record has further notes. HSE06's is over 2.5."}, {"member": "Au_Hf in monoclinic HfO₂", "note": "Its own record has further notes. HSE06's is over 2.5."}, {"member": "Au_Mg in rock-salt MgO", "note": "Its own record has further notes."}, {"member": "Au_Al in α-Al₂O₃", "note": "HSE06's is over 2.5."}]}, {"quantity": "the classical barrier to capturing a hole, in eV, where the level is in the gap and the curves give one under 2.5", "methods_and_checks": ["DFT, in supercells of 120 to 224 sites, with the screened hybrid HSE06, r²SCAN with 1/ε∞ of exact exchange (DD-r²SCAN), the middle-range hybrid HISS and plain r²SCAN. Each has its own band edges and its own curves, along the line between the two charges' minima. A small v is a vacancy. These missed their lab check: half of 16 in HSE06 were 0.12 to 2.3 eV where the measured activation energy is under 0.09, so a high one doesn't show that the real capture is slow."], "members": [{"member": "Au_Zn in wurtzite ZnO", "DD-r²SCAN": 0.01, "HISS": 0.03}, {"member": "Au_In in bixbyite In₂O₃", "note": "It lies on site 1 of In's 2 kinds (6 O at a mean 2.18 Å in the crystal). +1 is never the stable charge. Its own record has further notes.", "HSE06": 0.0, "DD-r²SCAN": 0.04, "HISS": 0.02, "r²SCAN": 0.02}, {"member": "Au_Ga in β-Ga₂O₃", "note": "It lies on site 2 of Ga's 2 kinds (6 O at a mean 2.00 Å in the crystal).", "HSE06": 0.0, "DD-r²SCAN": 0.06, "HISS": 0.03, "r²SCAN": 0.04}, {"member": "Au_Al in wurtzite AlN", "note": "Its own record has further notes.", "DD-r²SCAN": 0.03}, {"member": "Au_Hf in monoclinic HfO₂", "note": "Its own record has further notes. DD-r²SCAN's rests on an extended curve.", "DD-r²SCAN": 0.04, "HISS": 0.06}, {"member": "Au_Mg in rock-salt MgO", "note": "Its own record has further notes. DD-r²SCAN's, HISS's and r²SCAN's rest on an extended curve.", "HSE06": 0.0, "DD-r²SCAN": 0.07, "HISS": 0.01, "r²SCAN": 0.07}, {"member": "Au_Al in α-Al₂O₃", "HSE06": 0.07, "r²SCAN": 0.0}]}]}